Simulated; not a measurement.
{"material": "amorphous Ni₆₃Si₂₀B₁₇", "nominal_atomic_percent": {"B": 17.0, "Ni": 63.0, "Si": 20.0}, "how_its_cells_were_made": "The learned potential PET-MAD-S 1.6 cooled 6 melts of about 100 atoms (starting temperature 2300 to 2600 K) at 64 to 71 K/ps, with its pressure corrected to DFT's, to 45% of their starting temperature, and then to 300 K in a few ps. VASP, in r²SCAN at one k-point, without spin, then relaxed each glass's atoms and volume at 0 K. So fast a quench leaves more disorder than a real glass has, and the composition may really crystallise or unmix.", "cell": "Number 6 of 6. One cell's values scatter about the glass's.", "atoms_in_the_cell": {"B": 18, "Ni": 64, "Si": 20}, "structure": {"method": "A learned potential's quench, relaxed in r²SCAN by VASP.", "cubic_cell_side_angstrom": 10.082, "positions_angstrom": {"B": [[10.07, 7.44, 9.57], [1.56, 7.97, 8.93], [1.99, 4.16, 0.49], [7.7, 5.48, 9.19], [4.77, 5.7, 5.0], [5.95, 3.39, 7.02], [1.81, 3.87, 6.52], [4.38, 2.15, 6.43], [0.08, 9.49, 5.92], [3.56, 6.07, 3.65], [4.48, 9.04, 2.4], [6.79, 9.18, 9.76], [7.79, 8.44, 8.21], [1.47, 1.56, 8.61], [2.37, 5.32, 7.49], [5.63, 5.14, 6.56], [3.37, 0.74, 5.76], [8.53, 6.36, 5.9]], "Ni": [[10.01, 4.24, 0.39], [1.15, 3.83, 2.37], [9.92, 0.59, 1.96], [0.37, 5.45, 6.45], [5.01, 7.56, 4.22], [3.35, 2.84, 1.81], [5.23, 1.12, 4.79], [5.27, 5.16, 3.02], [7.72, 7.6, 4.44], [4.91, 0.85, 2.02], [0.98, 0.95, 4.88], [2.83, 7.47, 0.2], [1.59, 3.58, 8.55], [3.84, 3.96, 7.19], [2.97, 7.75, 2.65], [3.19, 5.45, 1.7], [7.6, 3.55, 9.43], [2.24, 1.99, 6.84], [6.77, 7.22, 9.44], [1.44, 2.06, 0.53], [7.68, 4.71, 7.05], [9.45, 2.43, 3.63], [7.32, 2.81, 5.3], [8.87, 6.37, 0.65], [6.81, 5.42, 4.9], [5.91, 9.1, 7.91], [3.33, 5.11, 9.29], [5.8, 7.49, 1.88], [2.66, 10.02, 1.65], [1.97, 9.58, 6.59], [4.21, 8.95, 6.12], [8.86, 6.67, 8.05], [4.77, 9.15, 0.18], [8.67, 8.68, 0.03], [3.05, 2.42, 4.51], [9.69, 7.31, 2.86], [8.28, 9.16, 6.42], [1.48, 6.02, 3.66], [9.16, 5.24, 4.32], [3.21, 9.81, 4.01], [7.54, 0.47, 1.12], [5.04, 3.7, 5.16], [6.7, 5.21, 0.9], [0.04, 0.87, 7.32], [0.02, 8.74, 8.01], [6.34, 2.59, 1.13], [6.76, 7.1, 6.74], [4.24, 6.49, 7.03], [9.95, 3.07, 6.3], [9.02, 9.61, 3.99], [1.91, 7.22, 7.12], [7.39, 3.77, 3.01], [6.19, 1.32, 7.02], [5.77, 5.1, 8.59], [2.15, 9.87, 9.31], [5.04, 2.8, 8.89], [0.16, 7.62, 5.29], [8.04, 0.39, 8.59], [9.6, 2.31, 9.15], [0.82, 8.5, 1.01], [6.34, 9.46, 3.26], [2.82, 5.28, 5.45], [1.1, 5.93, 9.07], [4.01, 0.68, 7.93]], "Si": [[3.66, 8.41, 8.26], [3.63, 1.37, 0.08], [2.64, 7.67, 5.0], [1.04, 3.96, 4.57], [6.02, 0.96, 9.48], [8.07, 2.42, 7.48], [0.98, 6.1, 1.42], [0.0, 0.28, 9.8], [6.29, 9.18, 5.49], [5.15, 2.84, 3.15], [4.8, 6.55, 0.1], [8.8, 1.16, 5.47], [8.72, 2.67, 1.38], [7.6, 6.04, 2.76], [9.54, 4.45, 8.3], [4.78, 4.12, 0.64], [7.26, 1.44, 3.25], [1.65, 1.65, 2.87], [7.96, 8.48, 2.12], [1.09, 9.07, 3.34]]}}, "density": {"method": "The volume that VASP's r²SCAN gave after the learned potential's quench.", "known_error": "Against 31 measured amorphous metals it was 3% high on average, and its root-mean-square error in a change was 9%.", "g_per_cm3": 7.31}, "resistivity": {"method": "Calculated by the Kubo–Greenwood formula, in r²SCAN without spin, by our plane-wave PAW DFT code, at 500 eV on a shifted 3×3×3 mesh. The formula's delta function is broadened to a half-width of 0.1 eV at 1/e of its height. The conductivity is averaged over the axes. The structure is VASP's relaxed one, with no thermal motion, so the temperature enters only by the Fermi function. Spin–orbit coupling, localisation beyond the cell, and a real sample's impurities, voids and surfaces are left out.", "known_error": "It narrowly missed our bar on 93 measured amorphous metals with under 40% of Mn, Fe and Co. It was about 10% low on average, and the root-mean-square error of the logarithm was 26% (32% among films), against 53% for one constant. By a split made afterwards, the 71 that are based on transition metals give 21% against 28%, with 83% of clearly different pairs in the right order, where our bar is 85%. All ten that measure over 300 µΩ cm came out at 0.4 to 0.7 of that. Only one of the 93 held nitrogen, and none was a boride or phosphide of an early transition metal.", "at_300_k_microohm_cm": 165.0, "at_other_broadenings_microohm_cm": {"0.05 eV": 191.0, "0.2 eV": 161.0, "0.4 eV": 167.0}, "notes_on_the_results": {"cautions": ["Among the checked alloys that were calculated at 100 to 200 µΩ cm, one constant did as well as this method (22%), so a small difference from another such alloy may not be real."]}}, "density_of_states": {"method": "Our sums over the same levels, in r²SCAN without spin, by our plane-wave PAW DFT code, each broadened by exp(−x²/s²) with s = 0.15 eV, and counting both spins.", "known_error": "It wasn't checked against measurements. A measured Sommerfeld coefficient is larger than the bare one, by the electrons' coupling to vibrations and spins.", "at_the_fermi_level_per_ev_and_atom": 0.42}, "run_times": ["r²SCAN ground state and Kubo–Greenwood sums in our DFT code (102 atoms): 170 s on 16 vCPUs (AMD EPYC)."]}